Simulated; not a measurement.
{"formula": "Pd2Ag2Au7", "space_group": "Immm", "property": "Bader charges", "method": {"name": "r²SCAN, with Bader's analysis of the density", "program": "our DFT code", "known_error": "In our tests on over 100 crystals, our DFT code's and VASP's mean charges of an element differed by 0.01 e in the median, and by about 0.3 e at most, in perchlorates, where our DFT code's match a calculation with all the electrons."}, "notes": ["Sites are numbered by element in the order of the structure's list, and are given only where an element's atoms differ by 0.05 e or more.", "A Bader charge is not an oxidation state: in a salt it's usually smaller, and in an alloy it also counts how the atoms share the space.", "Our own script averages the atoms' charges, and gives any maximum of the density on a bond between two like atoms of a non-metal or metalloid to those atoms.", "Electrons between the atoms, as in an electride, count as an atom's unless the density has a maximum there.", "The values leave out spin–orbit coupling."], "structure": {"cell": {"a": 3.985, "b": 8.296, "c": 11.886}, "sites": [["Pd", "4g", 0, 0.2406, 0], ["Ag", "4i", 0, 0, 0.1732], ["Au", "2b", 0, 0.5, 0.5], ["Au", "4j", 0.5, 0, 0.3579], ["Au", "8l", 0, 0.2461, 0.3365]], "relaxed_in": "r²SCAN", "starting_structure": "a calculated one from the Alexandria database"}, "values": {"mean_charges_e": {"Pd": 0.03, "Ag": 0.3, "Au": -0.1}, "charges_of_unlike_sites_e": {"Au1": -0.13, "Au2": -0.07, "Au3": -0.1}, "mean_basin_volumes_Å3": {"Pd": 16.2, "Ag": 15.0, "Au": 19.1}}, "ground_state": {"method": "r²SCAN", "program": "our DFT code", "energy_above_hull_meV_per_atom": 77, "magnetic_order": "none"}, "run_times": {"this_property": ["Our DFT code, r²SCAN single point with Bader charges (11 atoms, 432 k-points): 73 s on 4 vCPUs (Intel Xeon)."]}}